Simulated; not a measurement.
{"formula": "ZnMo2O4", "space_group": "Fd-3m", "property": "relaxed structure and formation energy", "method": {"name": "r²SCAN+U (U = 2.7 eV on Mo)", "program": "our DFT code", "known_error": "On oxides and halides with a U in our tests, it missed measured formation enthalpies by 0.03 eV per atom and volumes by 1% on average. Its competing phases and elements may have used any of our builds. Put on one zero, their energies agreed within 0.13 meV per atom in nine of ten, but about one magnetic run in fifty ended in another state."}, "notes": ["The hull is built from a list of measured and predicted phases of these elements, in the same method. Most of those were relaxed by a learned potential and then loosely by DFT, which in a few left the potential's cell as it was.", "The energies of the metals with a U, and of O₂, F₂ and Cl₂, each have a shift that is fitted to measured formation enthalpies.", "The formation energy is relative to hcp Zn, Mo's fitted energy and O₂'s fitted energy.", "The relaxed crystal is itself among the listed phases, one from the Materials Project.", "In r²SCAN+U, our DFT code puts Mo₂O₃, of which our lists have no measured sample, 0.2 eV per Mo below a mixture of Mo and MoO₂, with the metal at its fitted energy. VASP, whose U acts on other orbitals, puts it 0.1 eV above. So the energy of a reaction in which trivalent Mo changes its valence is unsure by a few tenths of an eV per Mo, which can bear on the energy above the hull.", "Its gap is called direct or indirect in the zone of the magnetic cell, which is twice as large as the crystal's primitive cell and folds its bands.", "The gap in r²SCAN+U may be too narrow, but a U on Mo or W can also open a gap in a crystal that is really a metal.", "r²SCAN+U can choose the wrong magnetic order, or give one to a crystal that really has none."], "caution": "Some of these results are doubtful; see the notes after them.", "structure": {"origin_choice": 2, "cell": {"a": 8.763}, "sites": [["Zn", "8a", 0.125, 0.125, 0.125], ["Mo", "16d", 0.5, 0.5, 0.5], ["O", "32e", 0.2558, 0.2558, 0.2558]], "relaxed_in": "r²SCAN+U (U = 2.7 eV on Mo)", "before_relaxation": {"source": "a calculated one from the Materials Project", "space_group": "R-3m", "cell": {"a": 6.437, "c": 14.886}, "sites": [["Zn", "6c", 0, 0, 0.3777], ["Mo", "3a", 0, 0, 0], ["Mo", "9d", 0.5, 0, 0.5], ["O", "6c", 0, 0, 0.242], ["O", "18h", 0.1593, 0.8407, 0.0858]]}}, "values": {"formation_energy_eV_per_atom": -1.88, "energy_above_hull_meV_per_atom": 0, "band_gap_eV": 2.44, "gap_is_direct": false, "least_direct_gap_eV": 2.59, "density_g_per_cm3": 6.34, "volume_Å3_per_atom": 12.02, "magnetic_order": "antiferromagnetic", "kind_of_order_is_decided_in_this_method": true, "net_moment_μB_per_formula_unit": 0.0, "dimensions_of_bonding": 3, "is_polar": false, "nearest_neighbours_Å": {"Zn–O": 1.98, "Mo–O": 2.14}, "neighbours": {"Zn": "4 O at 1.98 Å [ZnO₄ tetrahedron]", "Mo": "6 O at 2.14 Å [MoO₆ octahedron]", "O": "1 Zn at 1.98 Å and 3 Mo at 2.14 Å"}, "shortest_distances_of_other_pairs_Å": {"Mo–Mo": 3.1, "Zn–Mo": 3.63, "Zn–Zn": 3.79}, "lowest_mixture_of_other_formulas": [{"formula": "Mo2O3", "space_group": "R-3c", "share_of_atoms": 0.714, "formation_energy_eV_per_atom": -1.926, "structure_is_by_analogy": true}, {"formula": "ZnO", "space_group": "P6_3mc", "share_of_atoms": 0.286, "formation_energy_eV_per_atom": -1.71, "structure_is_from": "the Materials Project"}], "energy_above_that_mixture_meV_per_atom": -16}, "notes_on_the_results": {"notes": ["DFT reaches this structure both by itself and after a learned potential has taken the relaxation's first steps. No distortion of lower symmetry was looked for, except any that an order of spins or orbitals brings, so the crystal may be unstable against one.", "The crystal's relaxation began in space group R-3m with 14 atoms in the primitive cell, and ended within 0.03 Å of the higher symmetry of space group Fd-3m.", "Through its 4 O, Zn shares corners with 12 Mo. Through its 6 O, Mo shares edges with 6 Mo, and corners with 6 Zn.", "Another structure of this formula, one from the Materials Project in space group P1, lies 36 meV per atom above the crystal.", "In its magnetic order, a distortion strains the crystal by up to 0.9% and shifts atoms by up to 0.04 Å, which is averaged out in the structure that is given.", "Occupations of the d shells' natural orbitals, out of 1 for each spin, with U = 2.7 eV on Mo: Mo, majority 0.98 × 2, 0.97, 0.30 × 2 and minority 0.26, 0.25, 0.12 × 2, 0.11.", "A U works against bonds between atoms of Mo or W, and favours moments in their place. In our tests the U stretched the Mo–Mo pairs of four halides 0.6 to 0.7 Å beyond their measured lengths, which r²SCAN alone missed by 0.2 to 0.3. It stretched two other crystals' by 0.2, and left several as they were. In this crystal, atoms of Mo or W have moments, and their polyhedra share edges or faces. Not all such neighbours really bond. But if these do, their moments, their couplings and the gap may be false, and a form with shorter bonds may be more stable. An oxide may also seem much more stable than it is: of 36 with such moments, the U lowered the energy above the hull in 28, and by over 100 meV per atom in 11."]}, "run_times": {"relaxation_and_ground_state": ["The learned potential PET-MAD, first guess at the structure, which DFT may not use (14 atoms): 13 s on 4 vCPUs (AMD EPYC).", "Our DFT code, r²SCAN+U single point, 9 runs: from 4 s (14 atoms, 4×4×4 k-mesh, spin-polarised, light settings) to 18 s (28 atoms, 32 k-points, spin-polarised, light settings) on 4 vCPUs (AMD EPYC), summing to 86 s.", "Our DFT code, r²SCAN+U single point (28 atoms, 32 k-points, spin-polarised, light settings): 9 s on 16 vCPUs (AMD EPYC).", "Our DFT code, r²SCAN+U relaxation, 8 runs (spin-polarised): from 13 s (14 atoms, 5×5×5 k-mesh, 7 steps) to 43 s (28 atoms, 36 k-points, 6 steps) on 16 vCPUs (AMD EPYC), summing to 3.4 min.", "Our DFT code, r²SCAN+U relaxation (14 atoms, 50 k-points, spin-polarised, 5 steps): 16 s on 4 vCPUs (AMD EPYC).", "Our DFT code, r²SCAN+U single point with band energies, 2 runs (28 atoms, 120 k-points, spin-polarised): 39 s (bands at 25 k-points) and 64 s (bands at 85 k-points) on 16 vCPUs (AMD EPYC).", "Together these used 92 vCPU-minutes."]}}